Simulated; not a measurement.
{"formula": "PbInNpCl6", "space_group": "P-31c", "property": "magnetic ground state among collinear orders", "method": {"name": "r²SCAN+U (U = 1 eV on Np)", "program": "dft", "known_error": "Our tests don't give its error for the magnetic order of a compound of Np or Pu, and it can choose the wrong order, or give one to a crystal that really has none."}, "notes": ["The moments are spins alone, and a site's is that within a sphere whose radius is about 0.4 of its atom's shortest bond.", "The values with spin–orbit coupling rest on a further run, with no atom moved and the spins started along c. All the others leave it out. A small change in an actinide's spin doesn't show that the coupling matters little.", "The moments on neptunium are the spins alone, without the orbital moment, which opposes the spin and is usually as large or larger. The real moments on neptunium, and their order, may be quite different, or they may vanish.", "With spin–orbit coupling a gap in r²SCAN+U is usually too narrow, so it needn't be nearer the real one than the gap without."], "caution": "Some of these results are doubtful; see the notes after them.", "structure": {"cell": {"a": 7.4, "c": 13.184}, "sites": [["Pb", "2c", "1/3", "2/3", 0.25], ["In", "2b", 0, 0, 0], ["Np", "2d", "2/3", "1/3", 0.25], ["Cl", "12i", 0.0144, 0.3727, 0.6308]], "relaxed_in": "r²SCAN+U (U = 1 eV on Np)", "starting_structure": "a calculated one from the Alexandria database"}, "values": {"magnetic_order": "ferromagnetic", "kind_of_order_is_decided_in_this_method": false, "net_moment_μB_per_formula_unit": 4.0, "magnetisation_T": 0.15, "site_moments_μB": {"Np": 3.71}, "with_spin_orbit": {"sizes_of_spin_moments_μB": {"Np": 3.58}, "net_spin_moment_μB_per_formula_unit": 3.88}, "without_it_on_the_same_k_points": {"sizes_of_spin_moments_μB": {"Np": 3.71}, "net_spin_moment_μB_per_formula_unit": 4.0}}, "ground_state": {"method": "r²SCAN+U", "program": "dft", "energy_above_hull_meV_per_atom": 62}, "notes_on_the_results": {"notes": ["The magnetic order is undecided, since the lowest states are too close to rank with confidence. One of them has opposed spins and no net moment, and the values are for another. The spins lie 7.4 Å or more apart and hardly couple, so they would be paramagnetic at all but the lowest temperatures.", "This is the lowest state found from six collinear starts. The gap depends on the order: in r²SCAN+U and on the same k-points, another state, with opposed spins and no net moment, has a gap that is 0.07 eV wider.", "The electrons with a U may settle in several states, and this is the lowest that a search found in this cell."]}}